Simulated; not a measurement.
{"material": "amorphous Mg₀.₆Sc₀.₄O₁.₂ on monolayer MoTe₂", "family": "amorphous insulators on monolayer channels", "design": {"channel": "MoTe2", "host": "Mg", "guest": "Sc", "share": 0.4, "nitrogen": 0}, "what": "one periodic stack of amorphous Mg₀.₆Sc₀.₄O₁.₂ and monolayer MoTe₂, with two interfaces", "formula": "Mg45Mo12Sc30H8O94Te24", "method": "A stack is periodic, with one perfect trigonal prismatic sheet of 12 formula units between the two faces of a film of the insulator. The film was melted and quenched alone by the learned potential PET-MAD, with every mass set to 25 u, and four hydrogens on each face, which extra anions balance (two H₂O in an oxide). Restraints kept it within 21 Å, the anions apart, and each hydrogen on an anion near its face. That potential, with D3's dispersion, laid the sheet on the film and set the stack's height. Then r²SCAN+rVV10 relaxed its atoms for up to about eight steps at Γ, and r²SCAN at one other k-point lined up the sheet and the film's middle by the potentials at their atoms. The insulator's edges are medians over 6 cells of the glass alone, which PET-MAD quenched and r²SCAN relaxed. They are from PBE0 with 1/ε∞ of exact exchange, in one snapshot of PET-MAD's zero-point and 300 K vibrations. The sheet is cut from the 2H crystal, as r²SCAN+rVV10 relaxes that. Its edges are the free sheet's in HSE06, each moved as spin–orbit coupling moves r²SCAN's. The code is our DFT code, but for the crystal, the spin–orbit shifts and the glass's ε∞, which are VASP's.", "check_against_measurements": {"summary": "This method failed its check, against 20 barriers for holes by photoemission on MoS₂ and WS₂ of one or more layers. A change of insulator was 1.31 eV off (root mean square), where 0.5 was allowed and predicting no change gives 1.28. The values were 1.0 eV off, and the worst, one each of TiO₂ and ZnO, 2.5 eV. Three changes of channel on silica were 0.95 eV off, against 0.57. Six conduction edges by internal photoemission were from 0.4 eV too low to 1.4 eV too high. These figures are from before hydrogen was tethered to the anions in the melt. The channel's gap, which the barrier for electrons subtracts, is unchecked, as are the density, the permittivity and the bonds.", "properties": {}}, "caveats": ["The barriers rest on the dipoles of the film's faces, which the potential and the assumed amount of hydrogen set, and the standard errors leave that out. The potential feels no long-range field, and nothing keeps a film unpolarised. So a stack's barriers are for the film's middle, between faces whose own can differ by 2 eV. An insulator that is grown on a sheet may meet it quite differently, and its screening of the sheet's gap isn't included.", "A stack has a gap if r²SCAN gives it over 0.3 eV at its one k-point. The others are averaged in, and the mean is unsound if they are the majority.", "By our own rule, a cell is partly crystallised if its cations' strongest Bragg peak is over half a perfect crystal's. Glassy ones have 0.15 to 0.4 of it, and some lie between.", "The hybrid's gaps of these glasses can miss those of real films by about 2 eV either way. Silica's is 9.9 eV against a measured 8.9 (Afanas'ev and Stesmans, 2000).", "The quick quench leaves defects in some films, such as molecules of water, or silicon with under four anions."], "this_stack": {"electron_barrier_ev": 2.641, "hole_barrier_ev": 1.854, "r2scan_gap_at_one_k_point_ev": 1.492}, "mean_of_all_stacks": {"electron_barrier_ev": 2.677, "hole_barrier_ev": 1.82, "percent_with_a_gap": 100.0}, "partly_crystallised": false, "strongest_bragg_peak_of_the_cations": 0.244, "closest_pair_across_without_hydrogen": {"atoms": "Te–O", "angstrom": 2.99}, "hydrogens_on_no_anion": 0, "oxygens_with_two_or_more_hydrogens": 0, "quench_ps": 15.0, "structure_from_learned_potential": {"lattice_angstrom": [[12.271, 0.0, 0.0], [-6.135, 10.627, 0.0], [0.0, 0.0, 24.971]], "sites_fractional": [["Mo", 0.1578, 0.6888, 0.0666], ["Te", 0.8238, 0.3543, 0.9936], ["Te", 0.8248, 0.3586, 0.136], ["Mo", 0.323, 0.0212, 0.0669], ["Te", 0.9922, 0.6899, 0.9934], ["Te", 0.9897, 0.6862, 0.1375], ["Mo", 0.1568, 0.1883, 0.0677], ["Te", 0.8257, 0.8579, 0.9965], ["Te", 0.8252, 0.8556, 0.1396], ["Mo", 0.3245, 0.5209, 0.0679], ["Te", 0.9907, 0.1874, 0.9953], ["Te", 0.9906, 0.1905, 0.1401], ["Mo", 0.4903, 0.8566, 0.0675], ["Te", 0.1595, 0.5208, 0.9963], ["Te", 0.1562, 0.5213, 0.1391], ["Mo", 0.4874, 0.3535, 0.0673], ["Te", 0.1571, 0.0226, 0.9948], ["Te", 0.1574, 0.0214, 0.1392], ["Mo", 0.6573, 0.6907, 0.0672], ["Te", 0.3222, 0.3539, 0.9953], ["Te", 0.323, 0.354, 0.1401], ["Mo", 0.8249, 0.0237, 0.0684], ["Te", 0.4905, 0.6887, 0.9955], ["Te", 0.4894, 0.6896, 0.1389], ["Mo", 0.6569, 0.1887, 0.0666], ["Te", 0.3248, 0.8552, 0.9944], ["Te", 0.3222, 0.8553, 0.139], ["Mo", 0.8244, 0.5231, 0.0646], ["Te", 0.4891, 0.1894, 0.9959], ["Te", 0.4903, 0.1879, 0.139], ["Mo", 0.992, 0.8555, 0.067], ["Te", 0.6538, 0.5213, 0.9952], ["Te", 0.6563, 0.5213, 0.1361], ["Mo", 0.9907, 0.3547, 0.0665], ["Te", 0.6586, 0.0214, 0.9958], ["Te", 0.6574, 0.0237, 0.1398], ["O", 0.6453, 0.1953, 0.4685], ["O", 0.6398, 0.4926, 0.6561], ["Mg", 0.6971, 0.8124, 0.8328], ["O", 0.0258, 0.3, 0.4672], ["Sc", 0.3986, 0.6734, 0.2678], ["O", 0.514, 0.0715, 0.8791], ["O", 0.0847, 0.5644, 0.872], ["O", 0.8604, 0.9098, 0.7961], ["Sc", 0.221, 0.3648, 0.3098], ["Mg", 0.26, 0.7581, 0.7295], ["Mg", 0.4498, 0.3697, 0.6671], ["Sc", 0.6165, 0.7178, 0.3566], ["Mg", 0.8798, 0.6564, 0.3106], ["O", 0.7671, 0.6973, 0.354], ["Mg", 0.6087, 0.4776, 0.5798], ["O", 0.98, 0.7513, 0.6066], ["O", 0.5543, 0.714, 0.4371], ["O", 0.9097, 0.6678, 0.815], ["O", 0.0719, 0.5411, 0.391], ["O", 0.4338, 0.7574, 0.6049], ["O", 0.4146, 0.6614, 0.3481], ["Sc", 0.1799, 0.9021, 0.5172], ["O", 0.4666, 0.8675, 0.2838], ["Sc", 0.623, 0.0145, 0.3154], ["Mg", 0.611, 0.2166, 0.3928], ["O", 0.8166, 0.2175, 0.5476], ["O", 0.7033, 0.9062, 0.3658], ["O", 0.4237, 0.3425, 0.5907], ["Mg", 0.784, 0.9886, 0.7549], ["O", 0.861, 0.429, 0.4685], ["O", 0.5308, 0.3295, 0.2683], ["O", 0.6375, 0.313, 0.5722], ["O", 0.3494, 0.1576, 0.7736], ["O", 0.5341, 0.0662, 0.5987], ["O", 0.5957, 0.167, 0.3171], ["Mg", 0.8191, 0.2552, 0.7459], ["O", 0.6818, 0.9588, 0.5789], ["O", 0.2457, 0.935, 0.4418], ["Mg", 0.8827, 0.4587, 0.3881], ["Sc", 0.2715, 0.2882, 0.7965], ["Mg", 0.1146, 0.8825, 0.3359], ["O", 0.3056, 0.7113, 0.4436], ["O", 0.7844, 0.699, 0.4642], ["Sc", 0.1434, 0.1089, 0.5711], ["O", 0.4322, 0.4885, 0.7122], ["Mg", 0.1443, 0.1357, 0.3703], ["O", 0.7964, 0.8269, 0.5722], ["O", 0.6841, 0.6879, 0.8847], ["O", 0.2654, 0.8417, 0.5726], ["O", 0.7042, 0.4006, 0.3736], ["O", 0.2387, 0.6729, 0.2559], ["O", 0.3065, 0.2654, 0.3305], ["Mg", 0.2223, 0.4036, 0.7053], ["O", 0.8612, 0.2795, 0.3813], ["Mg", 0.3555, 0.9231, 0.8599], ["Mg", 0.5253, 0.2989, 0.8011], ["Sc", 0.9769, 0.1893, 0.6765], ["O", 0.4787, 0.2235, 0.6759], ["O", 0.3588, 0.4853, 0.2622], ["Sc", 0.6894, 0.0344, 0.648], ["Sc", 0.8349, 0.2345, 0.463], ["Sc", 0.6891, 0.3737, 0.4961], ["O", 0.9938, 0.4455, 0.5742], ["Sc", 0.4087, 0.3497, 0.4065], ["Sc", 0.0903, 0.5858, 0.3077], ["O", 0.6588, 0.4636, 0.7629], ["Sc", 0.6263, 0.0633, 0.533], ["O", 0.5073, 0.8956, 0.5012], ["O", 0.1445, 0.6613, 0.6609], ["O", 0.1603, 0.2173, 0.7152], ["O", 0.6328, 0.2056, 0.7635], ["Sc", 0.1583, 0.534, 0.6149], ["Mg", 0.451, 0.0674, 0.7275], ["O", 0.3035, 0.9161, 0.6879], ["O", 0.9031, 0.5076, 0.3087], ["O", 0.1873, 0.8792, 0.8556], ["O", 0.039, 0.2045, 0.3428], ["Sc", 0.8179, 0.3355, 0.6073], ["O", 0.1788, 0.0266, 0.6324], ["O", 0.4363, 0.1843, 0.3978], ["Sc", 0.6404, 0.6031, 0.7178], ["Mg", 0.8435, 0.0017, 0.547], ["O", 0.0082, 0.9607, 0.3612], ["O", 0.9163, 0.163, 0.7569], ["Mg", 0.3239, 0.1182, 0.4603], ["Mg", 0.3858, 0.7943, 0.3693], ["O", 0.8212, 0.9936, 0.6792], ["O", 0.5879, 0.6889, 0.2714], ["O", 0.7257, 0.5541, 0.2648], ["O", 0.7695, 0.0406, 0.4756], ["Sc", 0.8892, 0.754, 0.5348], ["O", 0.668, 0.4066, 0.8585], ["Mg", 0.2968, 0.8553, 0.2753], ["Sc", 0.7064, 0.3626, 0.2925], ["Mg", 0.0081, 0.5213, 0.7114], ["Mg", 0.2183, 0.0871, 0.7066], ["Mg", 0.8994, 0.8039, 0.4055], ["Sc", 0.1522, 0.8361, 0.6362], ["Mg", 0.4169, 0.9026, 0.6321], ["O", 0.4393, 0.4064, 0.8245], ["O", 0.8063, 0.2967, 0.2498], ["O", 0.5272, 0.5077, 0.3621], ["O", 0.2317, 0.789, 0.35], ["O", 0.8325, 0.7226, 0.6999], ["O", 0.5951, 0.6646, 0.7874], ["Mg", 0.8367, 0.6019, 0.6403], ["Mg", 0.957, 0.5513, 0.5251], ["O", 0.4203, 0.9339, 0.7891], ["Sc", 0.3458, 0.7515, 0.5293], ["Mg", 0.61, 0.7719, 0.5833], ["O", 0.2556, 0.5654, 0.5408], ["O", 0.2396, 0.4152, 0.3899], ["Mg", 0.5928, 0.6045, 0.4832], ["O", 0.3811, 0.688, 0.7354], ["Sc", 0.4557, 0.1853, 0.5948], ["Sc", 0.0533, 0.3658, 0.3893], ["Sc", 0.1353, 0.72, 0.4215], ["Mg", 0.1962, 0.3177, 0.4687], ["O", 0.0556, 0.7195, 0.4957], ["O", 0.1232, 0.6411, 0.7706], ["Sc", 0.5197, 0.4803, 0.2814], ["Sc", 0.4376, 0.6492, 0.6669], ["O", 0.9838, 0.1317, 0.5944], ["Mg", 0.9089, 0.2558, 0.299], ["O", 0.2253, 0.4323, 0.7858], ["Sc", 0.9281, 0.8025, 0.7677], ["Mg", 0.507, 0.8522, 0.7583], ["Mg", 0.6147, 0.539, 0.837], ["O", 0.0879, 0.9616, 0.7545], ["O", 0.3796, 0.4609, 0.4725], ["Mg", 0.0181, 0.0813, 0.7831], ["Mg", 0.5948, 0.0646, 0.8142], ["Sc", 0.6175, 0.9081, 0.4378], ["Mg", 0.8119, 0.8396, 0.6513], ["O", 0.5839, 0.4378, 0.4624], ["Mg", 0.6918, 0.5433, 0.4007], ["Sc", 0.3507, 0.4577, 0.5587], ["O", 0.0436, 0.9504, 0.5242], ["O", 0.6496, 0.9382, 0.8062], ["Mg", 0.6619, 0.3626, 0.7004], ["O", 0.5445, 0.596, 0.5575], ["Mg", 0.0957, 0.4835, 0.8062], ["O", 0.2951, 0.4896, 0.6343], ["O", 0.5152, 0.9655, 0.3892], ["Sc", 0.3614, 0.5868, 0.4252], ["Mg", 0.4126, 0.1846, 0.3099], ["O", 0.1485, 0.1467, 0.8363], ["Mg", 0.41, 0.5553, 0.7821], ["Mg", 0.8844, 0.0221, 0.3379], ["Mg", 0.3662, 0.9952, 0.3807], ["O", 0.9959, 0.7253, 0.38], ["O", 0.7965, 0.5518, 0.5541], ["Mg", 0.8143, 0.4853, 0.8049], ["O", 0.2915, 0.0047, 0.31], ["Mg", 0.0789, 0.7038, 0.8354], ["O", 0.6232, 0.7299, 0.6635], ["O", 0.0824, 0.4161, 0.3033], ["O", 0.3112, 0.097, 0.5366], ["O", 0.2387, 0.2032, 0.4366], ["O", 0.0469, 0.7691, 0.2729], ["Mg", 0.0165, 0.2876, 0.5494], ["O", 0.8411, 0.455, 0.6702], ["O", 0.9172, 0.4159, 0.7774], ["O", 0.7957, 0.0766, 0.2883], ["O", 0.8098, 0.2148, 0.6659], ["O", 0.5464, 0.9569, 0.695], ["Mg", 0.2006, 0.0225, 0.8187], ["O", 0.0648, 0.3903, 0.6763], ["O", 0.1869, 0.2915, 0.5454], ["H", 0.7521, 0.2139, 0.2354], ["H", 0.0433, 0.7878, 0.2358], ["H", 0.7374, 0.5499, 0.2268], ["H", 0.6639, 0.7349, 0.2509], ["H", 0.6725, 0.3849, 0.895], ["H", 0.546, 0.1149, 0.9123], ["H", 0.0718, 0.5354, 0.9082], ["H", 0.7484, 0.7046, 0.9104]]}, "structure_after_r2scan": {"lattice_angstrom": [[12.271, 0.0, 0.0], [-6.135, 10.627, 0.0], [0.0, 0.0, 24.971]], "sites_fractional": [["Mo", 0.0923, 0.6875, 0.0705], ["Te", 0.7563, 0.3525, 0.9979], ["Te", 0.7539, 0.3571, 0.1408], ["Mo", 0.257, 0.0194, 0.0688], ["Te", 0.9265, 0.6877, 0.9966], ["Te", 0.9227, 0.6879, 0.1395], ["Mo", 0.0899, 0.1869, 0.0688], ["Te", 0.7571, 0.8564, 0.9968], ["Te", 0.7591, 0.8538, 0.1416], ["Mo", 0.2572, 0.5175, 0.0716], ["Te", 0.9224, 0.1869, 0.9977], ["Te", 0.9253, 0.187, 0.1427], ["Mo", 0.424, 0.854, 0.0712], ["Te", 0.0898, 0.5171, 0.0017], ["Te", 0.0881, 0.518, 0.1437], ["Mo", 0.4195, 0.3509, 0.0693], ["Te", 0.0912, 0.0212, 0.996], ["Te", 0.0899, 0.0197, 0.1406], ["Mo", 0.5919, 0.6888, 0.0688], ["Te", 0.2557, 0.3539, 0.9968], ["Te", 0.2538, 0.3486, 0.1427], ["Mo", 0.7586, 0.021, 0.0707], ["Te", 0.4219, 0.6863, 0.9985], ["Te", 0.4261, 0.6872, 0.1413], ["Mo", 0.5883, 0.1877, 0.0697], ["Te", 0.2592, 0.8526, 0.9978], ["Te", 0.2579, 0.8555, 0.1424], ["Mo", 0.7555, 0.5215, 0.0676], ["Te", 0.4221, 0.1868, 0.9969], ["Te", 0.421, 0.1854, 0.142], ["Mo", 0.9237, 0.8547, 0.068], ["Te", 0.5867, 0.5193, 0.9965], ["Te", 0.5872, 0.5191, 0.1396], ["Mo", 0.9203, 0.351, 0.071], ["Te", 0.5906, 0.0194, 0.9992], ["Te", 0.5922, 0.0233, 0.1427], ["O", 0.6545, 0.1916, 0.4672], ["O", 0.6503, 0.4899, 0.6584], ["Mg", 0.7152, 0.815, 0.8339], ["O", 0.0365, 0.2975, 0.4666], ["Sc", 0.4066, 0.6688, 0.2673], ["O", 0.5319, 0.129, 0.8689], ["O", 0.1291, 0.5844, 0.871], ["O", 0.8763, 0.9146, 0.7957], ["Sc", 0.2313, 0.3619, 0.3082], ["Mg", 0.2707, 0.7517, 0.7247], ["Mg", 0.4611, 0.3699, 0.6676], ["Sc", 0.6238, 0.7129, 0.3552], ["Mg", 0.8884, 0.6502, 0.3095], ["O", 0.773, 0.6875, 0.3542], ["Mg", 0.6227, 0.4757, 0.5811], ["O", 0.992, 0.7559, 0.6124], ["O", 0.5662, 0.7092, 0.4356], ["O", 0.933, 0.6758, 0.817], ["O", 0.0814, 0.5362, 0.3899], ["O", 0.4466, 0.7569, 0.6053], ["O", 0.4234, 0.6566, 0.3479], ["Sc", 0.1958, 0.9034, 0.5159], ["O", 0.4741, 0.8617, 0.283], ["Sc", 0.6328, 0.0072, 0.3138], ["Mg", 0.618, 0.2058, 0.3905], ["O", 0.8267, 0.2171, 0.5468], ["O", 0.7105, 0.9018, 0.3636], ["O", 0.4351, 0.3417, 0.5912], ["Mg", 0.7971, 0.992, 0.7552], ["O", 0.8699, 0.426, 0.468], ["O", 0.541, 0.3253, 0.2671], ["O", 0.6464, 0.3134, 0.5704], ["O", 0.363, 0.16, 0.7756], ["O", 0.5481, 0.0682, 0.5986], ["O", 0.6119, 0.1623, 0.314], ["Mg", 0.8398, 0.2651, 0.7419], ["O", 0.693, 0.9574, 0.5785], ["O", 0.2558, 0.9337, 0.4398], ["Mg", 0.8914, 0.4524, 0.3872], ["Sc", 0.2948, 0.295, 0.8], ["Mg", 0.1222, 0.8764, 0.3345], ["O", 0.3166, 0.7093, 0.4432], ["O", 0.8055, 0.7115, 0.4686], ["Sc", 0.16, 0.1108, 0.5709], ["O", 0.4436, 0.4868, 0.7154], ["Mg", 0.1504, 0.1293, 0.3691], ["O", 0.8105, 0.8282, 0.5747], ["O", 0.7228, 0.6954, 0.8852], ["O", 0.2807, 0.8452, 0.5722], ["O", 0.7127, 0.3892, 0.3709], ["O", 0.2467, 0.6681, 0.2546], ["O", 0.3088, 0.2567, 0.3287], ["Mg", 0.2358, 0.4018, 0.706], ["O", 0.8725, 0.2751, 0.3805], ["Mg", 0.3791, 0.9609, 0.8572], ["Mg", 0.5418, 0.2912, 0.8109], ["Sc", 0.9912, 0.1899, 0.6748], ["O", 0.4862, 0.2207, 0.6764], ["O", 0.3705, 0.4819, 0.2599], ["Sc", 0.7056, 0.0359, 0.6474], ["Sc", 0.8452, 0.2323, 0.4624], ["Sc", 0.696, 0.3683, 0.4935], ["O", 0.0054, 0.4438, 0.5742], ["Sc", 0.4119, 0.3472, 0.4039], ["Sc", 0.0983, 0.5811, 0.3069], ["O", 0.6735, 0.4664, 0.7665], ["Sc", 0.6372, 0.0615, 0.5324], ["O", 0.5188, 0.8927, 0.5004], ["O", 0.1593, 0.6609, 0.6587], ["O", 0.1696, 0.2158, 0.7138], ["O", 0.6545, 0.2149, 0.7603], ["Sc", 0.1714, 0.5311, 0.6143], ["Mg", 0.4662, 0.0708, 0.727], ["O", 0.3196, 0.9147, 0.688], ["O", 0.9106, 0.5004, 0.307], ["O", 0.2062, 0.8914, 0.8558], ["O", 0.0472, 0.2, 0.3414], ["Sc", 0.8272, 0.3368, 0.6059], ["O", 0.2041, 0.0331, 0.6315], ["O", 0.4453, 0.1809, 0.3942], ["Sc", 0.6518, 0.6008, 0.7206], ["Mg", 0.8551, 0.0003, 0.5475], ["O", 0.0144, 0.9535, 0.3596], ["O", 0.9286, 0.1666, 0.7551], ["Mg", 0.3366, 0.1176, 0.4581], ["Mg", 0.3962, 0.791, 0.3688], ["O", 0.8357, 0.9934, 0.6794], ["O", 0.5971, 0.6885, 0.2694], ["O", 0.7376, 0.5528, 0.2609], ["O", 0.779, 0.0383, 0.4749], ["Sc", 0.906, 0.7578, 0.5381], ["O", 0.6972, 0.4175, 0.862], ["Mg", 0.3042, 0.8499, 0.2744], ["Sc", 0.7164, 0.3523, 0.2898], ["Mg", 0.0227, 0.522, 0.7106], ["Mg", 0.2364, 0.0929, 0.706], ["Mg", 0.9083, 0.7957, 0.4052], ["Sc", 0.1691, 0.8399, 0.6358], ["Mg", 0.4343, 0.9048, 0.6323], ["O", 0.4577, 0.3979, 0.8335], ["O", 0.8215, 0.2904, 0.246], ["O", 0.5314, 0.4994, 0.357], ["O", 0.2426, 0.7865, 0.3496], ["O", 0.8429, 0.72, 0.7036], ["O", 0.6052, 0.6642, 0.7911], ["Mg", 0.8488, 0.6004, 0.643], ["Mg", 0.9673, 0.5484, 0.5244], ["O", 0.4476, 0.9533, 0.7911], ["Sc", 0.358, 0.7512, 0.5298], ["Mg", 0.6243, 0.7702, 0.5838], ["O", 0.2702, 0.5645, 0.5405], ["O", 0.2521, 0.4113, 0.3887], ["Mg", 0.6152, 0.6082, 0.4829], ["O", 0.3982, 0.6946, 0.7359], ["Sc", 0.4645, 0.183, 0.595], ["Sc", 0.0642, 0.361, 0.3884], ["Sc", 0.1456, 0.7147, 0.4213], ["Mg", 0.2063, 0.314, 0.4688], ["O", 0.0724, 0.7179, 0.4967], ["O", 0.1372, 0.6444, 0.7686], ["Sc", 0.5338, 0.48, 0.2759], ["Sc", 0.4517, 0.6506, 0.6671], ["O", 0.9967, 0.131, 0.5939], ["Mg", 0.9203, 0.2509, 0.2987], ["O", 0.2428, 0.4352, 0.7867], ["Sc", 0.9445, 0.8071, 0.7689], ["Mg", 0.521, 0.8603, 0.7607], ["Mg", 0.6303, 0.5389, 0.8392], ["O", 0.1026, 0.9645, 0.7524], ["O", 0.3893, 0.4559, 0.4715], ["Mg", 0.0351, 0.0912, 0.7799], ["Mg", 0.6206, 0.0809, 0.8137], ["Sc", 0.6281, 0.905, 0.4371], ["Mg", 0.8258, 0.8378, 0.6535], ["O", 0.5966, 0.4385, 0.4593], ["Mg", 0.6892, 0.5252, 0.3933], ["Sc", 0.3648, 0.4566, 0.5582], ["O", 0.0599, 0.9486, 0.527], ["O", 0.6663, 0.9442, 0.809], ["Mg", 0.6705, 0.3592, 0.7046], ["O", 0.5594, 0.5946, 0.5567], ["Mg", 0.1146, 0.489, 0.8059], ["O", 0.3112, 0.4895, 0.6348], ["O", 0.5262, 0.9642, 0.3879], ["Sc", 0.3718, 0.5838, 0.4257], ["Mg", 0.4162, 0.1812, 0.308], ["O", 0.1604, 0.1525, 0.8356], ["Mg", 0.4218, 0.5668, 0.7817], ["Mg", 0.893, 0.0171, 0.3366], ["Mg", 0.3732, 0.9901, 0.3781], ["O", 0.0051, 0.7183, 0.3784], ["O", 0.8136, 0.5533, 0.5571], ["Mg", 0.834, 0.4933, 0.8051], ["O", 0.2987, 0.9999, 0.3074], ["Mg", 0.1056, 0.7144, 0.8345], ["O", 0.6358, 0.7263, 0.6644], ["O", 0.0937, 0.4129, 0.3027], ["O", 0.325, 0.0984, 0.5345], ["O", 0.2455, 0.198, 0.4353], ["O", 0.0571, 0.7596, 0.2719], ["Mg", 0.0263, 0.2859, 0.5489], ["O", 0.8518, 0.4508, 0.672], ["O", 0.9353, 0.4201, 0.7788], ["O", 0.8061, 0.0713, 0.2858], ["O", 0.8279, 0.2167, 0.6628], ["O", 0.5641, 0.9591, 0.6957], ["Mg", 0.2088, 0.0277, 0.8174], ["O", 0.0801, 0.3927, 0.677], ["O", 0.1988, 0.2914, 0.5454], ["H", 0.7684, 0.203, 0.236], ["H", 0.0533, 0.7759, 0.2345], ["H", 0.7592, 0.5505, 0.224], ["H", 0.673, 0.7418, 0.2497], ["H", 0.7109, 0.4029, 0.8986], ["H", 0.5643, 0.1703, 0.9027], ["H", 0.1169, 0.5572, 0.9075], ["H", 0.8067, 0.7116, 0.8927]]}, "definitions": "The barrier for holes is the channel's valence edge less the insulator's, and that for electrons is the insulator's conduction edge less the channel's. By our own rule, the glass's valence edge passes over one filled level for every 20 anions, which in oxides usually puts it 0.2 to 0.7 eV under the highest, and with nitrogen can put it further. Its conduction edge passes over up to as many empty levels that are spread over fewer than ten atoms.", "run_times": ["r²SCAN and HSE06 on the channel in our DFT code, 2 runs (3 to 12 atoms): 17 to 235 s each on 16 vCPUs (AMD EPYC, Intel Xeon).", "melt, quench and vibrations of the glass with PET-MAD, 6 runs (121 atoms): 1,260 to 1,463 s each on 4 vCPUs (Intel Xeon).", "r²SCAN relaxation of the glass in our DFT code, 6 runs (121 atoms): 121 to 938 s each on 16 vCPUs (AMD EPYC).", "levels of the glass in our DFT code, once with HSE06 and twice with dielectric-dependent PBE0, 6 runs (121 atoms): 305 to 726 s each on 16 vCPUs (AMD EPYC, Intel Xeon).", "melt and quench of the film with PET-MAD, 16 runs (177 atoms): 2,925 to 3,679 s each on 4 vCPUs (AMD EPYC).", "relaxation of the sheet on the film with PET-MAD and D3, 16 runs (213 atoms): 441 to 1,087 s each on 4 vCPUs (AMD EPYC, Intel Xeon).", "r²SCAN+rVV10 relaxation of the stack in our DFT code, 16 runs (213 atoms): 95 to 365 s each on 16 vCPUs (AMD EPYC, Intel Xeon)."]}